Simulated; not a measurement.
{"formula": "Sr5(O2)(PO4)3", "space_group": "P6_3/m", "property": "Bader charges", "method": {"name": "r²SCAN, with Bader's analysis of the density", "program": "our DFT code", "known_error": "In our tests on over 100 crystals, our DFT code's and VASP's mean charges of an element differed by 0.01 e in the median, and by about 0.3 e at most, in perchlorates, where our DFT code's match a calculation with all the electrons."}, "notes": ["Sites are numbered by element in the order of the structure's list, and are given only where an element's atoms differ by 0.05 e or more.", "A Bader charge is not an oxidation state: in a salt it's usually smaller, and in an alloy it also counts how the atoms share the space.", "Our own script averages the atoms' charges, and gives any maximum of the density on a bond between two like atoms of a non-metal or metalloid to those atoms.", "Electrons between the atoms, as in an electride, count as an atom's unless the density has a maximum there.", "The remaining notes are on the crystal's structure and ground state.", "r²SCAN can give a metal moments that are too large, or that the real one lacks, and can choose the wrong order."], "caution": "The crystal's structure or ground state is in some doubt; see the notes after the results.", "values": {"mean_charges_e": {"Sr": 1.68, "P": 3.86, "O": -1.43}, "charges_of_unlike_sites_e": {"O1": -0.43, "O2": -1.6, "O3": -1.59, "O4": -1.59}, "mean_basin_volumes_Å3": {"Sr": 16.4, "P": 2.8, "O": 15.0}}, "structure": {"cell": {"a": 9.777, "c": 7.273}, "sites": [["Sr", "4f", "1/3", "2/3", 0.0001], ["Sr", "6h", 0.0121, 0.2553, 0.25], ["P", "6h", 0.4026, 0.3694, 0.25], ["O", "4e", 0, 0, 0.0908], ["O", "6h", 0.1477, 0.6673, 0.25], ["O", "6h", 0.5344, 0.1196, 0.25], ["O", "12i", 0.0866, 0.3492, 0.5782]], "relaxed_in": "r²SCAN", "starting_structure": "a calculated one from the Alexandria database"}, "ground_state": {"method": "r²SCAN", "program": "our DFT code", "energy_above_hull_meV_per_atom": 0, "magnetic_order": "antiferromagnetic"}, "notes_on_the_results": {"notes": ["The remaining notes are on the crystal's structure and ground state.", "The crystal's O₂ or O₃ groups have unpaired electrons, which r²SCAN spreads into a band. The superoxides of K, Rb and Cs are really insulators (Kováčik et al., 2012, arXiv:1206.1423), and this crystal may well be one too."]}, "run_times": {"this_property": ["Our DFT code, r²SCAN single point with Bader charges (88 atoms, 48 k-points, spin-polarised): 10 min on 16 vCPUs (AMD EPYC)."]}}